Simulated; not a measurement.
{"material": "amorphous SiO₂/largely crystalline HfO₂ with an oxide layer of Mo, at 3.6×10¹⁴ cations/cm²", "family": "thinner and thicker dipole layers between amorphous silica and largely crystalline hafnia", "design": {"dopant": "Mo", "codopant": null, "share": 50, "cations": 4}, "added_cations_1e14_per_cm2": {"Mo": 3.63}, "method": "Learned potentials made this structure. NEP89 quenched the two films, and PET-MAD relaxed them, and then, with every mass set to 25 u, melted the middle of the stack at 5000 K, held it at 3200 K for 4.5 ps, cooled it to 1400 K in 9 ps and then to 100 K, and relaxed it. r²SCAN at 500 eV (PAW, Γ point, dipole correction) then relaxed it for up to 12 steps, towards 0.12 eV/Å. Atoms tagged 0 stayed where the potentials put them, and those tagged 2 moved as one body. The undoped stacks' and crystalline oxides' values were calculated beforehand in the DFT code, with the same PAW files. A threshold shift is the vacuum step of a blank, which is the same stack with a layer of HfO₂, less this stack's. The blank's layer has as many cations as this one. What HSE06 adds to the blank is taken from a blank with eight. No cell was tested for whether bonds still join the silica to the hafnia.", "check_against_measurements": "At this dose the method failed its check. With La, Al and Y, mean shifts from the blank were 0.165 V off, where predicting no shift gives 0.166, though the three came out in the measured order. From the stack with no layer, which wasn't the check's zero, they were 0.05 V off. The measured values were interpolated or scaled from other doses, and the other elements and quantities are unchecked at this one. No measured shift was compared for Mo.", "limits": "There is no silicon channel, gate metal or fixed charge, and the layer was put at the interface by hand. The potentials have no explicit long-range electrostatics. PET-MAD's energies favour large dipoles more than r²SCAN's do, so it probably exaggerates differences between layers. The slab's free faces can set its gap. The melt's height is fixed by an assumed volume for each oxide, which the added thickness mostly repeats.", "note": "This is one small glass. Its step scatters from glass to glass by 0.6 to 1.2 V, depending on the layer, so only the mean of many is a prediction. A state's shares are as the DFT code divides it among the atoms, and another division would give other shares.", "zero_of_the_shifts": "The blank only adds HfO₂ to HfO₂, which should shift nothing, yet its vacuum step lies 0.21 ± 0.05 V from that of the stack with no layer, for an unknown cause. So the zero of these shifts is unsure by about that much, and those from the blank were mostly more negative than the measured ones. This layer's mean shift is negative from the blank and positive from the stack with no layer, so the calculation doesn't show which way it moves a threshold.", "r2SCAN": {"vacuum_step_hafnia_less_silica_eV": -0.435, "slab_gap_eV": 1.8, "highest_filled_state_shares": {"O": 0.96, "Si": 0.0, "Hf": 0.04, "Mo": 0.0}, "lowest_empty_state_shares": {"O": 0.39, "Si": 0.01, "Hf": 0.04, "Mo": 0.56}, "threshold_shift_V": 0.144, "largest_force_left_eV_per_angstrom": 0.082, "dopants": {"Mo": {"effective_coordination_number": 4.09, "oxygen_bond_angstrom": 1.788, "share_of_its_oxygens_on_Si": 0.24, "share_of_its_oxygens_on_Hf": 0.71}}, "Si_O_Si_bridges": 41, "oxygens_on_one_Si": 14, "O_O_bonds": 0}, "structure_from_the_learned_potentials": {"cell_angstrom": [10.5, 10.5, 28.0], "elements": "O O O O Si O O Si O Si O Si O O O O O Si Si O O Si Si Si O Si O O O Si O O O Si Si O O O Si O Si O O Si O Si O O Si O O O O O Si O O O O O O Si O Si Si O O O Si O O Si O O Hf O O O O O Hf O Hf Hf O O O Hf Hf O Hf Hf O O Hf Hf O O O O O O O O O Hf O O Hf Hf O O O O O O O Hf O O O Hf Hf Hf O Hf Hf O O O Hf O O O Hf O O O Hf O Hf O Hf O O O O O Mo Mo O O O Mo O O Mo O O O", "tags": "1110101011001110101010100111111101010000011100000000000110011100111100011122121222121121222221111111221212212122121121211121112222122112211121221111111111111111", "positions_angstrom": [[3.163, 1.714, 9.464], [7.418, 7.728, 9.655], [8.734, 1.079, 13.608], [5.884, 2.443, 5.286], [0.436, 9.393, 11.694], [0.564, 1.267, 5.201], [2.585, 0.437, 14.454], [8.22, 1.629, 8.086], [9.058, 6.005, 8.812], [4.574, 4.639, 10.199], [4.979, 0.571, 7.051], [3.121, 4.092, 7.468], [0.503, 0.462, 12.19], [1.064, 6.689, 9.243], [9.951, 6.179, 11.304], [8.508, 2.124, 5.046], [6.604, 7.04, 12.065], [9.2, 8.319, 5.663], [1.434, 8.237, 8.864], [8.0, 7.351, 5.057], [5.565, 0.718, 9.73], [5.835, 0.018, 8.304], [6.303, 6.885, 10.509], [1.862, 1.843, 8.563], [3.276, 1.653, 5.417], [4.329, 8.036, 8.727], [8.604, 2.188, 9.555], [3.547, 4.773, 8.93], [0.722, 4.868, 15.688], [10.016, 2.744, 10.166], [4.958, 3.124, 10.631], [0.063, 4.194, 9.734], [7.012, 6.582, 7.334], [6.907, 6.36, 13.514], [3.934, 6.487, 5.956], [2.953, 8.733, 9.14], [9.583, 1.3, 7.283], [5.411, 6.386, 5.261], [4.66, 1.943, 6.236], [0.157, 7.94, 5.014], [6.974, 6.236, 5.733], [9.854, 2.713, 11.781], [0.645, 1.738, 9.597], [10.126, 1.61, 12.923], [1.915, 0.639, 7.471], [9.534, 1.0, 5.679], [1.792, 3.168, 7.6], [2.84, 7.321, 5.096], [8.152, 7.243, 8.294], [7.395, 0.229, 7.898], [2.162, 9.77, 5.21], [4.149, 7.168, 7.397], [7.429, 4.682, 5.414], [3.195, 5.057, 6.181], [1.643, 8.293, 5.593], [2.545, 3.13, 17.292], [4.821, 7.432, 10.135], [9.048, 9.944, 5.412], [7.467, 2.858, 7.328], [6.048, 5.32, 10.081], [2.716, 2.997, 13.065], [4.434, 1.639, 10.395], [4.41, 3.12, 7.325], [1.981, 0.748, 5.826], [3.679, 2.254, 18.055], [0.679, 9.155, 10.056], [5.542, 8.982, 8.3], [5.114, 10.333, 14.05], [7.337, 3.072, 5.72], [9.196, 7.953, 7.266], [1.437, 8.235, 7.19], [10.299, 5.796, 9.804], [0.413, 8.901, 19.342], [1.716, 9.05, 16.951], [2.196, 0.428, 22.558], [0.444, 6.827, 22.982], [5.781, 4.734, 16.317], [2.2, 9.675, 20.974], [7.619, 9.365, 15.002], [5.697, 9.682, 20.971], [9.196, 0.429, 22.556], [5.697, 7.155, 21.171], [2.182, 4.484, 18.779], [5.696, 0.432, 22.555], [3.772, 3.211, 19.386], [5.878, 10.178, 17.067], [5.696, 1.905, 21.165], [7.006, 1.552, 17.794], [7.448, 8.269, 21.454], [7.447, 4.386, 22.928], [5.696, 5.681, 22.559], [0.448, 3.014, 21.456], [3.948, 4.386, 22.931], [0.487, 5.729, 18.55], [10.173, 7.074, 13.035], [9.01, 9.399, 18.779], [3.139, 0.762, 18.416], [6.005, 7.118, 14.639], [3.729, 5.211, 11.515], [9.526, 8.75, 12.147], [0.447, 4.384, 22.928], [9.197, 7.15, 21.162], [7.276, 0.135, 19.133], [7.45, 6.829, 22.981], [8.845, 0.315, 17.171], [7.448, 3.019, 21.454], [2.197, 7.147, 21.168], [7.484, 8.149, 19.332], [3.946, 8.267, 21.458], [9.383, 4.175, 18.781], [7.447, 9.636, 22.929], [0.445, 9.634, 22.925], [3.659, 8.167, 15.26], [2.197, 1.897, 21.167], [9.862, 2.75, 17.073], [3.91, 8.548, 19.292], [3.945, 6.827, 22.986], [10.309, 6.611, 16.862], [9.198, 1.9, 21.167], [7.45, 1.78, 15.759], [3.183, 5.854, 17.7], [1.799, 8.912, 14.996], [3.946, 3.018, 21.456], [5.583, 8.88, 15.533], [5.173, 2.198, 17.451], [2.268, 9.553, 18.787], [2.196, 5.678, 22.56], [5.696, 4.433, 20.973], [3.946, 1.577, 22.982], [3.948, 9.636, 22.931], [4.445, 6.19, 16.292], [7.446, 1.579, 22.98], [9.194, 9.678, 20.971], [4.884, 2.449, 14.411], [5.816, 9.098, 18.784], [9.198, 4.427, 20.97], [0.447, 1.576, 22.986], [10.332, 10.083, 15.052], [6.521, 3.558, 15.012], [5.503, 7.678, 17.205], [9.196, 5.68, 22.554], [7.742, 3.012, 19.027], [0.448, 8.264, 21.453], [2.199, 4.426, 20.975], [1.233, 5.425, 13.01], [9.212, 8.114, 17.306], [0.527, 7.363, 15.018], [0.304, 2.352, 14.265], [8.709, 0.175, 15.303], [2.821, 4.736, 13.056], [1.408, 8.569, 12.771], [8.97, 5.169, 17.042], [3.581, 5.332, 14.529], [3.988, 1.117, 13.652], [4.01, 0.958, 11.822], [6.437, 4.805, 13.49], [10.101, 3.546, 15.533], [0.521, 3.243, 19.353], [8.591, 3.933, 14.724], [8.472, 6.563, 13.861]]}, "structure_after_r2SCAN": {"cell_angstrom": [10.5, 10.5, 28.0], "elements": "O O O O Si O O Si O Si O Si O O O O O Si Si O O Si Si Si O Si O O O Si O O O Si Si O O O Si O Si O O Si O Si O O Si O O O O O Si O O O O O O Si O Si Si O O O Si O O Si O O Hf O O O O O Hf O Hf Hf O O O Hf Hf O Hf Hf O O Hf Hf O O O O O O O O O Hf O O Hf Hf O O O O O O O Hf O O O Hf Hf Hf O Hf Hf O O O Hf O O O Hf O O O Hf O Hf O Hf O O O O O Mo Mo O O O Mo O O Mo O O O", "tags": "1110101011001110101010100111111101010000011100000000000110011100111100011122121222121121222221111111221212212122121121211121112222122112211121221111111111111111", "positions_angstrom": [[3.164, 1.731, 9.456], [7.434, 7.724, 9.653], [8.885, 0.889, 13.494], [5.884, 2.443, 5.286], [0.488, 9.284, 11.651], [0.564, 1.267, 5.201], [2.747, 0.249, 14.43], [8.22, 1.629, 8.086], [9.055, 5.981, 8.753], [4.608, 4.611, 10.168], [4.979, 0.571, 7.051], [3.121, 4.092, 7.468], [0.607, 0.36, 12.087], [1.102, 6.591, 9.144], [9.994, 6.089, 11.192], [8.508, 2.124, 5.046], [6.614, 6.918, 12.016], [9.2, 8.319, 5.663], [1.441, 8.164, 8.843], [8.0, 7.351, 5.057], [5.585, 0.733, 9.714], [5.835, 0.018, 8.304], [6.318, 6.838, 10.46], [1.862, 1.843, 8.563], [3.276, 1.653, 5.417], [4.331, 8.022, 8.733], [8.587, 2.156, 9.563], [3.547, 4.76, 8.932], [1.017, 4.67, 15.611], [10.019, 2.691, 10.133], [4.976, 3.1, 10.624], [0.048, 4.118, 9.621], [7.012, 6.582, 7.334], [6.96, 6.083, 13.368], [3.934, 6.487, 5.956], [2.944, 8.682, 9.161], [9.583, 1.3, 7.283], [5.411, 6.386, 5.261], [4.66, 1.943, 6.236], [0.157, 7.94, 5.014], [6.974, 6.236, 5.733], [9.919, 2.642, 11.743], [0.638, 1.676, 9.57], [10.254, 1.511, 12.845], [1.915, 0.639, 7.471], [9.534, 1.0, 5.679], [1.792, 3.168, 7.6], [2.84, 7.321, 5.096], [8.152, 7.243, 8.294], [7.395, 0.229, 7.898], [2.162, 9.77, 5.21], [4.149, 7.168, 7.397], [7.429, 4.682, 5.414], [3.195, 5.057, 6.181], [1.643, 8.293, 5.593], [2.566, 2.681, 17.012], [4.84, 7.407, 10.128], [9.048, 9.944, 5.412], [7.467, 2.858, 7.328], [6.073, 5.292, 9.975], [2.833, 2.916, 12.955], [4.437, 1.624, 10.38], [4.41, 3.12, 7.325], [1.981, 0.748, 5.826], [3.646, 1.732, 17.756], [0.639, 9.036, 10.008], [5.531, 8.986, 8.315], [5.295, 10.105, 13.829], [7.337, 3.072, 5.72], [9.196, 7.953, 7.266], [1.437, 8.235, 7.19], [10.322, 5.72, 9.694], [0.427, 8.369, 19.088], [1.715, 8.196, 16.812], [2.232, -0.09, 22.308], [0.479, 6.309, 22.732], [6.115, 4.291, 16.18], [2.235, 9.157, 20.724], [7.762, 9.101, 14.774], [5.733, 9.164, 20.72], [9.231, -0.089, 22.306], [5.732, 6.637, 20.921], [2.264, 4.007, 18.561], [5.732, -0.086, 22.305], [3.74, 2.591, 19.145], [5.957, 9.796, 16.854], [5.732, 1.387, 20.915], [7.024, 1.16, 17.593], [7.483, 7.751, 21.204], [7.483, 3.868, 22.677], [5.732, 5.163, 22.309], [0.484, 2.496, 21.206], [3.983, 3.868, 22.681], [0.656, 5.321, 18.434], [10.19, 6.913, 12.944], [9.023, 8.97, 18.555], [3.071, 0.214, 17.989], [6.044, 6.725, 14.546], [3.82, 5.208, 11.497], [9.591, 8.654, 12.159], [0.482, 3.866, 22.677], [9.233, 6.632, 20.911], [7.299, -0.269, 18.937], [7.485, 6.311, 22.731], [8.891, -0.039, 17.016], [7.483, 2.501, 21.203], [2.232, 6.629, 20.918], [7.509, 7.712, 19.078], [3.981, 7.749, 21.208], [9.49, 3.781, 18.529], [7.482, 9.119, 22.679], [0.481, 9.116, 22.675], [3.751, 8.167, 15.007], [2.232, 1.38, 20.916], [9.984, 2.43, 16.832], [3.954, 8.08, 19.055], [3.98, 6.309, 22.736], [10.672, 6.452, 16.77], [9.233, 1.382, 20.917], [7.551, 1.462, 15.583], [3.458, 5.318, 17.606], [1.863, 8.69, 14.82], [3.982, 2.5, 21.206], [5.674, 8.568, 15.301], [5.164, 1.715, 17.223], [2.295, 9.016, 18.568], [2.232, 5.16, 22.31], [5.732, 3.915, 20.722], [3.981, 1.06, 22.732], [3.983, 9.118, 22.681], [4.74, 5.69, 16.227], [7.481, 1.061, 22.73], [9.23, 9.16, 20.721], [5.034, 2.235, 14.266], [5.856, 8.697, 18.566], [9.233, 3.909, 20.72], [0.482, 1.058, 22.735], [10.503, 9.876, 14.98], [6.793, 3.248, 14.745], [5.577, 7.33, 16.991], [9.232, 5.162, 22.304], [7.826, 2.615, 18.752], [0.483, 7.746, 21.203], [2.234, 3.908, 20.725], [1.299, 5.29, 12.892], [9.254, 7.714, 17.062], [0.6, 7.12, 14.803], [0.477, 2.231, 14.133], [8.829, -0.084, 15.144], [2.902, 4.639, 12.997], [1.511, 8.454, 12.666], [9.296, 4.855, 16.776], [3.68, 5.183, 14.492], [4.136, 0.882, 13.573], [4.019, 0.84, 11.746], [6.548, 4.522, 13.245], [10.283, 3.432, 15.43], [0.564, 2.769, 19.108], [8.788, 3.699, 14.492], [8.51, 6.318, 13.71]]}, "run_times": ["melt and quench of 2 cells with the learned potential PET-MAD, 64 runs (160 atoms): 2,015 to 5,347 s each on 4 vCPUs (AMD EPYC, Intel Xeon).", "r²SCAN relaxation, 128 runs (160 atoms): 120 to 696 s each on 16 vCPUs (AMD EPYC, Intel Xeon).", "HSE06 single point, 4 runs (160 atoms): 704 to 788 s each on 16 vCPUs (AMD EPYC, Intel Xeon)."]}